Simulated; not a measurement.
{"formula": "Zn2SnO4", "space_group": "P4_122", "property": "a dopant's or impurity's charge states, levels and formation energy", "of": {"defect": "Cd on Zn's site", "site": ["Zn", "4c", 0.2538, 0.2538, 0.375]}, "series": ["Guests on Zn's site in Zn2SnO4 (P4_122)", "Cd on Zn's site in different crystals"], "results": {"r²SCAN": {"method": {"name": "r²SCAN supercell at one k-point, searched from several starting structures in PBEsol, corrected for its size, and set against HSE06's band edges, with the energies of the states that are stable or nearly so from a larger supercell of 280 atoms", "program": "VASP 6.6.1 for the supercells and the alignment of the band edges, and our DFT code for the host's permittivities, gap in HSE06 and competing phases, with our own scripts for the search, the relaxations and the size correction", "known_error": "As it's run here, against 16 measured levels of s and p elements on a site (12 in Si or Ge), this method was 0.09 eV off on average, or 7% of the gap (34% at worst), where guessing mid-gap is 31% off. That passed our mark. It gave no value for 2 more. The tests of the method as it's run here weren't blind: the calculation, and our rules for which values count, were refined after results on those cases had been seen, though nothing was fitted to them. Formation energies were checked only for 8 interstitial 3d metals in Si, and were 0.43 eV (16%) from measured ones on average, and mostly too low.", "formation_energies": "They are VASP's, all lowered by 0.10 eV, which is our DFT code's difference from it on single points at a charge of 0, each with its own elements. That is because VASP's PAW files here are lighter."}, "values": {"host_band_gap_in_HSE06_eV": 3.27, "stable_charges": [0], "transition_levels": [], "formation_energy_with_fermi_level_at_valence_band_top_eV": {"0": 0.11}, "formation_energy_with_fermi_level_in_mid_gap_eV": 0.11, "growth_for_these_energies": {"favours_the_defect": "most", "chemical_potentials_from_elements_at_0_K_eV": {"Cd": -1.52, "Zn": -2.18}, "in_equilibrium_with": ["the phases into which the crystal would decompose, in its place", "solid Cd₂SnO₄ from the Materials Project", "solid ZnO from the Materials Project", "solid SnO₂ from the Materials Project"]}}, "bader_charges": {"method": "Bader's partition of r²SCAN's density in our DFT code, on VASP's structures and spins, in units of e. They are usually much smaller than formal charges.", "by_the_cell's_charge": {"0": {"guest": 1.3, "atom_that_it_replaces": 1.35, "nearest_neighbours": [{"element": "O", "count": 4, "mean_charge": -1.29, "in_the_perfect_crystal": -1.31}]}}}, "second_code": {"method": "Our DFT code repeated the stable states in r²SCAN as single points on VASP's structures and spins, with its own PAW files and its own energies of the elements. It then searched each for a lower electronic state, with the spin free and the atoms held. The structures, the band edges, any change in a larger supercell and any hydrogen-like estimate are taken from the first calculation, so those aren't checked. For a localised carrier only the closed shell at its structure was repeated, since its energy is taken from that.", "formation_energy_from_the_elements_in_mid_gap": {"VASP_eV": 0.88, "dft_eV": 0.78, "difference_as_percent": -11.4}, "search_by_charge": {"0": "It found no state more than 0.05 eV lower."}}}, "HSE06": {"method": {"name": "HSE06 supercell at one k-point, with the atoms relaxed from where r²SCAN left them after a search in PBEsol, and also from where the other hybrid did, and corrected for its size, with r²SCAN's changes of energy in a larger supercell of 280 atoms", "program": "Our DFT code, after the semilocal runs in VASP 6.6.1, with our own scripts for the search, the relaxations and the size correction", "known_error": "As it's run here, against 18 measured levels of s and p elements on a site (13 in Si or Ge), this method was 0.08 eV off on average, or 9% of the gap (36% at worst), and mostly too high, where guessing mid-gap is 32% off. That passed our mark. The tests of the method as it's run here weren't blind: the calculation, and our rules for which values count, were refined after results on those cases had been seen, though nothing was fitted to them."}, "values": {"stable_charges": null, "transition_levels": null}}, "DD-RSH-CAM": {"method": {"name": "DD-RSH-CAM supercell at one k-point, with the atoms relaxed from where r²SCAN left them after a search in PBEsol, and corrected for its size, with r²SCAN's changes of energy in a larger supercell of 280 atoms", "program": "Our DFT code, after the semilocal runs in VASP 6.6.1, with our own scripts for the search, the relaxations and the size correction", "known_error": "As it's run here, against 16 measured levels of s and p elements on a site (13 in Si or Ge), this method was 0.10 eV off on average, or 10% of the gap (42% at worst), and mostly too high, where guessing mid-gap is 31% off. That passed our mark. It gave no value for 2 more. The tests of the method as it's run here weren't blind: the calculation, and our rules for which values count, were refined after results on those cases had been seen, though nothing was fitted to them."}, "values": {"host_band_gap_eV": 4.78, "stable_charges": null, "transition_levels": [{"charges": "+1/0", "above_valence_band_eV": null, "below_conduction_band_eV": null}]}}}, "agreement": "This defect has settled charges or levels only in r²SCAN, so no other functional confirms them.", "formation_energy_from_the_elements_in_mid_gap": {"about": "The guest comes from its element at 0 K, and any atom that it replaces returns to its own, so no compound limits their chemical potentials. The Fermi level is in the middle of HSE06's gap, and each method has its own lowest charge there. The elements have r²SCAN's structures and magnetic orders in each method, but for weak moments and moves worth under 0.05 eV, and any change that r²SCAN found in a larger supercell is added in each. Unless it's noted otherwise, the r²SCAN and rev-vdW-DF2 values are VASP's, shifted by our DFT code's difference from it on single points in r²SCAN. The HSE06 value comes from the same code and supercells as its levels, with no dispersion forces. The rev-vdW-DF2 value comes from single points in VASP on r²SCAN's structures and spins, at each charge within 0.5 eV of the lowest in r²SCAN. HSE06's and rev-vdW-DF2's formation energies haven't been checked against measurements.", "r²SCAN": {"program": "VASP, shifted towards our DFT code", "charge": 0, "energy_eV": 0.78}, "HSE06": {"no_value": "It isn't settled in this method."}, "rev-vdW-DF2": {"program": "VASP, shifted towards our DFT code", "charge": 0, "energy_eV": 0.95}, "agreement": {"on_the_sign": "they agree", "spread_eV": 0.17, "spread_as_percent_of_the_mean_size": 20}}, "explaining_quantities": {"about": "These are for the first supercell, and the charges that came out stable, except those whose energy is only an estimate. Each functional relaxes from the last one's structure, and stops once it's predicted to gain under 8 meV more (16 in r²SCAN, after its first step), so distances may be a few hundredths of an Å off its own minimum, or still the last one's. One k-point can split bonds that should be equal, by as much as 6% for a soft centre in a narrow gap, and so a splitting of that size doesn't show a real distortion. A guest's move off its site may be false too. Orbitals are Kohn–Sham ones at the supercell's one k-point, which misses the band edges, and count from that functional's own valence-band top with no correction for the cell's charge, so they aren't transition levels. The nearest atoms needn't all be bonded.", "host_band_edges_on_r²SCAN's_structure_with_the_mean_potentials_aligned": {"r²SCAN": {"valence_band_top_eV": 0.0, "conduction_band_bottom_eV": 2.01}, "HSE06": {"valence_band_top_eV": -0.96, "conduction_band_bottom_eV": 2.31}}, "host_static_permittivity_in_r²SCAN_principal_values": [10.9, 10.9, 10.9], "r²SCAN": {"moments_and_shares": "within VASP's atomic spheres", "nearest_atoms_of_the_replaced_atom_Å": {"O": [1.97, 1.97, 2.01, 2.02]}, "by_charge": {"+1": {"is_settled": false, "nearest_atoms_Å": {"O": [2.12, 2.15, 2.15, 2.17]}, "guest_off_its_site_Å": 0.03, "largest_move_of_a_host_atom_Å": 0.25, "percent_of_the_trapped_carrier_on_the_guest": 1}, "0": {"nearest_atoms_Å": {"O": [2.13, 2.14, 2.16, 2.16]}, "guest_off_its_site_Å": 0.02, "largest_move_of_a_host_atom_Å": 0.17, "the_cell's_moment_μB": 0, "highest_filled_orbital": {"eV": -0.02, "percent_on_the_guest": 0}, "lowest_empty_orbital": {"eV": 2.72, "percent_on_the_guest": 2}}}}, "HSE06": {"moments_and_shares": "Hirshfeld's and Voronoi's, in our DFT code", "nearest_atoms_of_the_replaced_atom_Å": {"O": [1.98, 1.98, 2.02, 2.02]}, "by_charge": {"0": {"is_settled": false, "nearest_atoms_Å": {"O": [2.12, 2.12, 2.15, 2.15]}, "guest_off_its_site_Å": 0.02, "largest_move_of_a_host_atom_Å": 0.15, "the_cell's_moment_μB": 0, "highest_filled_orbital": {"eV": -0.02, "percent_on_the_guest": 1}, "lowest_empty_orbital": {"eV": 4.02, "percent_on_the_guest": 2}}}}, "DD-RSH-CAM": {"moments_and_shares": "Hirshfeld's and Voronoi's, in our DFT code", "nearest_atoms_of_the_replaced_atom_Å": {"O": [1.99, 1.99, 2.03, 2.03]}, "by_charge": {"+1": {"is_settled": false, "nearest_atoms_Å": {"O": [2.08, 2.11, 2.12, 2.23]}, "guest_off_its_site_Å": 0.25, "largest_move_of_a_host_atom_Å": 0.19, "the_cell's_moment_μB": 1, "moment_on_the_guest_μB": 0.01, "highest_filled_orbital": {"eV": -0.01, "percent_on_the_guest": 0}, "lowest_empty_orbital": {"eV": 3.3, "percent_on_the_guest": 1}}, "0": {"is_settled": false, "nearest_atoms_Å": {"O": [2.12, 2.13, 2.16, 2.16]}, "guest_off_its_site_Å": 0.02, "largest_move_of_a_host_atom_Å": 0.15, "the_cell's_moment_μB": 0, "highest_filled_orbital": {"eV": -0.01, "percent_on_the_guest": 1}, "lowest_empty_orbital": {"eV": 5.51, "percent_on_the_guest": 2}}}}}, "structure": {"host": {"relaxed_in": "r²SCAN", "relaxed_by": "our DFT code", "cell": {"a": 6.133, "c": 8.615}, "sites": [["Zn", "4a", 0, 0.225, 0], ["Zn", "4c", 0.2538, 0.2538, 0.375], ["Sn", "4b", 0.5, 0.2339, 0], ["O", "8d", 0.0103, 0.2554, 0.7561], ["O", "8d", 0.2574, 0.4776, 0.9901]], "starting_structure": "a calculated one from the Alexandria database"}, "defect_in_r²SCAN": {"supercell_vectors_Å": [[6.133, 6.133, -8.615], [6.133, -6.133, -8.615], [-6.133, 6.133, -8.615]], "the_16_nearest_atoms_from_the_guest_by_charge_Å": {"+1, not settled": [["O", -1.73, 0.01, -1.23], ["O", 0.01, 1.77, 1.23], ["O", 1.78, 0.01, -1.22], ["O", -0.08, -1.8, 1.21], ["Zn", -2.99, -1.53, -1.07], ["O", 2.96, -1.6, 1.04], ["O", 3.0, 1.66, 0.99], ["O", -1.61, 3.02, -1.03], ["Sn", -3.02, 1.56, -1.1], ["O", 1.66, 3.0, -0.98], ["O", 1.36, 0.03, 3.31], ["O", 0.03, -1.47, -3.27], ["Zn", -1.57, -3.03, 1.1], ["O", -1.47, 0.02, 3.28], ["O", 0.05, 1.39, -3.31], ["O", -1.58, -3.09, -0.93]], "0": [["O", 0.0, -1.74, 1.24], ["O", -1.74, 0.0, -1.24], ["O", 0.0, 1.78, 1.22], ["O", 1.78, 0.0, -1.23], ["Zn", -1.56, -2.98, 1.09], ["Zn", -2.98, -1.57, -1.1], ["O", 3.0, 1.65, 0.98], ["O", 3.0, -1.62, 1.03], ["O", -1.62, 3.0, -1.04], ["O", 1.66, 3.0, -0.99], ["Sn", -3.03, 1.53, -1.11], ["Sn", 1.53, -3.04, 1.1], ["O", 1.37, 0.04, 3.31], ["O", 0.05, 1.37, -3.32], ["O", -1.48, 0.03, 3.28], ["O", 0.03, -1.48, -3.29]]}}}, "notes": {"on all the methods": ["Charges from +2 to −2 were calculated, in a supercell of 112 atoms whose images lie 12.2 Å apart. There, at one mean-value k-point, away from Γ, VASP relaxed 55 defect structures with PBEsol, and then, with r²SCAN, the best at each charge that the defect held. A relaxation stops, often at its first step in the second functional, once it is predicted to gain under 4 meV more in the first or 8 meV in the second (16 after its first step), and that gain is counted. One that runs out of steps may have up to 50 meV left. The size correction (after Kumagai and Oba) uses a static permittivity of 10.9. Of the structures in PBEsol, 4 began from random distortions on the reported site, at a charge of 0. Where PBEsol left other forms near the best there, the lowest few were relaxed in r²SCAN too. Last, one in PBEsol began from the best structure of a nearby charge. That stage found no clearly lower state that is counted. Each of two sites of Zn had its own search through the charges. The numbers here are for the site Zn2, on which the defect costs least in r²SCAN, to within 0.1 eV, in mid-gap.", "An electron that might trap itself beside it wasn't sought.", "An element's sites are numbered in the order in which the structure lists them.", "Every value leaves out spin–orbit coupling, which in r²SCAN hardly changes the host's gap.", "The host was relaxed with its symmetry kept. On a coarser k-mesh that both codes took, VASP's gap with the supercell's PAW files differs from our DFT code's in HSE06 by −0.052 eV (−1.6%), and in DD-RSH-CAM by −0.070 eV (−1.5%). The conduction-band bottom is set by our DFT code's gap, so depths below it from VASP's cells would change by as much against VASP's own.", "DD-RSH-CAM's share of exact exchange comes from the electronic permittivity in r²SCAN, and wasn't made self-consistent. Fitted to the screening in the random-phase approximation on r²SCAN's bands, its inverse range is 1.46 Å⁻¹.", "The search can still miss a lower structure. In 91 settled defects of a random sample, twelve further random starting structures at each charge that they held lowered the least energy at some Fermi level by over 0.1 eV in 11, in r²SCAN's first supercell. The median of those falls was 0.4 eV (17% of the gap), and the largest 1.9 eV. Counting unstable charges too, 27 of 424 states fell by over 0.1 eV. This record's values include no such further random structures.", "To scale any error here, 0.1 eV is 3.1% of this crystal's gap in HSE06. The tests and other runs of ours that the methods' notes cite mostly used earlier builds of the programs."], "on r²SCAN": ["Aligned by the mean electrostatic potential, HSE06's valence-band top lies 0.96 eV below r²SCAN's, and its conduction-band bottom 0.30 eV above r²SCAN's, whose gap is 2.01 eV with the supercell's settings. Unless it is said below, a deep level stays put while those edges move, so its depth changes by that edge's shift.", "With r²SCAN, VASP also relaxed the states that are stable or nearly so in a larger supercell, of 280 atoms whose images lie 16.2 Å apart, and corrected them likewise. That changed their energies by −0.01 eV at +1 with the hole trapped and −0.04 eV at 0. The results include those changes, while the structures and the relaxation that follows a capture are the first cell's. Any other charge takes the change of the nearest one that was repeated without a trapped carrier. Counting from the valence-band top, the first cell alone gave (+1/0) at 0.52 eV. Not all of that is settled.", "At a charge of 0, it has 4 O at 2.13 to 2.16 Å, where Zn had 4 O at 1.97 to 2.02 Å. At a charge of +1 the defect has the localised hole. 33% of its orbital is on one Zn, with 51% in all on four O nearby. The Zn's 6 bonds to O, of 2.00 to 2.22 Å, change by between −0.16 and +0.03 Å.", "These energies put the crystal 7 meV per atom above its competing phases of other formulas, which is within the functional's error, so it is taken as level with them, which narrows the chemical potentials' range or fixes them.", "The following capture's numbers are only for information, and aren't settled, since the energy of one of its two charges isn't. At a charge of +1 the defect can capture an electron from the conduction-band bottom, which frees 2.78 eV. The atoms then move, by 1.6 amu^½ Å in mass-weighted distance, and give 0.67 eV to phonons, so the emission peaks at 2.11 eV. Of that relaxation, 0.25 eV is the correction for the cell's size, mostly for the ions' polarisation beyond it. The motion and its forces are only those within the cell. By the forces that set off that motion, the phonons' mean energy is 63 meV, and so the Huang–Rhys factor is 11. That makes the band 0.48 eV wide at half its height in the cold, and 0.53 eV at 300 K. The two states' parabolas cross 1.7 eV up, which is the classical barrier to capture without light. Any error in HSE06's gap passes into these energies.", "The levels on the other site are only for information, and are from r²SCAN's energies in the first supercell, counted from HSE06's valence-band top. On Zn1 it costs 0.32 eV more in mid-gap, and has (+1/0) at 0.55 eV.", "A hole traps itself beside it by 0.49 eV, and in the perfect crystal by 0.42 eV, so the defect hardly binds it, and the energy and levels at a charge of +1 aren't counted.", "These numbers aren't settled, and are only for information. With the Fermi level at the valence-band top, the formation energy came out at 1.68 eV at a charge of +2 and −0.38 eV at +1. A localised carrier's energy is from an orbital of the distorted cell without it, and moves with its band edge from r²SCAN to HSE06. Counted from the valence-band top, the runs put the level (+1/0) at 0.49 eV.", "O₂ is taken as no richer than at 1000 K and 1 bar, and all else is at 0 K.", "In GaN, two holes that spread as far over their neighbours as this one still came out about 0.2 eV too deep, or 6% of its gap, in the larger supercell. HSE06 often makes so wide a gap too narrow, by a few tenths of an eV or, in the widest, by over 2 eV, so levels may lie further from one edge or both than is given, and one just inside the true gap may be missed. The edges' error also passes into the formation energies of charged states, and of those with a shallow or localised carrier.", "The chemical potentials rest on energies at 0 K in r²SCAN, by our DFT code, of the elements, the host and any competing phases, each relaxed within its symmetry and searched for lower magnetic states in small cells. Those phases were picked from lists of known and predicted crystals by earlier calculations and learned potentials' estimates, so one may have been missed. Unmeasured cells that seem to be only the host with a little of the guest weren't counted.", "The formation energy depends only on the difference between the two chemical potentials, and other pairs may give the same.", "Only the nearest neighbours are listed, so longer bonds may be left out."], "on HSE06": ["Our DFT code then relaxed the perfect cell and six of the defect's structures in HSE06, on the same lattice. The perfect cell's atoms moved by up to 0.02 Å, which gained 0.13 eV, and the defect's structures were given the same moves beforehand. The valence-band top and the gap of 3.31 eV are HSE06's by our DFT code for the crystal's own cell, whose atoms were relaxed likewise, but on a k-mesh and with its symmetry kept. That widened the gap by 0.04 eV.", "At each structure's end our DFT code searched for a lower electronic state, with the net spin free. The atoms were held in that search, so it can miss a state that is lower only once they have moved. For the states that count it found none more than 0.03 eV lower.", "At a charge of +2 the defect was also relaxed from the structure and spin that it has in DD-RSH-CAM, which gave no clearly lower state that it holds tightly. At a charge of +1 the defect was also relaxed from the structure and spin that it has in DD-RSH-CAM, which gave no clearly lower state that it holds tightly.", "With r²SCAN, VASP also relaxed the states that are stable or nearly so in a larger supercell, of 280 atoms whose images lie 16.2 Å apart, and corrected them likewise. That changed their energies by −0.01 eV at +1 and −0.04 eV at 0. HSE06 wasn't run in that cell, and its energies at those charges are given the same changes. Any other charge takes the change of the nearest one that was repeated without a trapped carrier. Where its own hole is spread and not trapped, that state takes the change of the one without it.", "Its levels in HSE06 aren't settled, since the study in r²SCAN, with self-interaction taken out, traps a hole on it, and the hybrid binds it less than that study does, and by under 0.6 eV if at all, starting from a structure from that study.", "Counting from the valence-band top, the study from r²SCAN's energies, in HSE06's gap of 3.27 eV on r²SCAN's structure, has (+1/0) at 0.49 eV. That study's energy at a charge of +1 isn't plain r²SCAN's, whose self-interaction tends to spread a carrier. The trapped hole's energy is taken from its orbital, as calculated in the same structure without that carrier. Not all of that study's levels are settled.", "These further numbers aren't settled. By HSE06's own states, at +2, +1 and 0, (+1/0) lies 0.10 eV above the valence-band top. The energy of so spread a hole depends on the cell. At its one k-point, the perfect crystal's highest filled level lies 0.04 eV below the valence-band top, and the hole gains up to 0.10 eV by exchange with itself."], "on DD-RSH-CAM": ["Our DFT code then relaxed the perfect cell and four of the defect's structures in DD-RSH-CAM, on the same lattice. The perfect cell's atoms moved by up to 0.04 Å, which gained 0.55 eV, and the defect's structures were given the same moves beforehand. The valence-band top and the gap of 4.78 eV are DD-RSH-CAM's by our DFT code for the crystal's own cell, whose atoms were relaxed likewise, but on a k-mesh and with its symmetry kept. That widened the gap by 0.08 eV. DD-RSH-CAM's share of exact exchange falls from 100% at short range to 24% at long range, which is the inverse of the crystal's electronic permittivity, and is half way between at 0.3 Å.", "The study in r²SCAN has these doubts. A hole traps itself beside it by 0.49 eV, and in the perfect crystal by 0.42 eV, so the defect hardly binds it, and the energy and levels at a charge of +1 aren't counted. The hybrid started only from its structures, so a level beside a charge of +1 isn't settled here either.", "At each structure's end our DFT code searched for a lower electronic state, with the net spin free. The atoms were held in that search, so it can miss a state that is lower only once they have moved. For the states that count it found none more than 0.03 eV lower.", "With r²SCAN, VASP also relaxed the states that are stable or nearly so in a larger supercell, of 280 atoms whose images lie 16.2 Å apart, and corrected them likewise. That changed their energies by −0.01 eV at +1 and −0.04 eV at 0. DD-RSH-CAM wasn't run in that cell, and its energies at those charges are given the same changes. Any other charge takes the change of the nearest one that was repeated without a trapped carrier. Where its own hole is spread and not trapped, that state takes the change of the one without it.", "As the Fermi level rises through the gap, the defect's charge seems to go from +1 to 0. (+1/0) isn't settled, and came out 1.03 eV above the valence-band top and 3.75 eV below the conduction-band bottom. No negative state was found to be stable in the gap.", "Counting from the valence-band top, the study from r²SCAN's energies, in HSE06's gap of 3.3 eV, has (+1/0) at 0.49 eV. That puts (+1/0) 2.78 eV below HSE06's conduction-band bottom. That study's energy at a charge of +1 isn't plain r²SCAN's, whose self-interaction tends to spread a carrier. The trapped hole's energy is taken from its orbital, as calculated in the same structure without that carrier. Not all of that study's levels are settled.", "At a charge of 0, it has 4 O at 2.12 to 2.16 Å, where Zn had 4 O at 1.99 to 2.04 Å. At a charge of +1, with one unpaired electron and 84% of the atoms' spin on one O, it has 4 O at 2.08 to 2.23 Å, where Zn had 4 O at 1.99 to 2.04 Å.", "At a charge of +2 it can rearrange, but the best such structure that was found misses being stable by 0.44 eV where it comes nearest: it has 4 O at 2.08 to 2.37 Å, where Zn had 4 O at 1.99 to 2.04 Å (of which 1 O is now 2.91 Å away), and lies 0.9 Å off the site, and one O atom has moved 1.8 Å off its site, and two O have formed a bond of 1.43 Å.", "The defect's own relaxation in DD-RSH-CAM gained 0.25 eV at +2, 0.43 eV at +1 and 0.03 eV at 0. With self-interaction taken out, the study in r²SCAN traps a hole 0.49 eV from the valence-band top, at a charge of +1. Methods can differ by half an eV or more on such a carrier, even on one structure.", "The following capture's numbers are only for information, and aren't settled, since its level isn't. At a charge of +1 the defect can capture an electron from the conduction-band bottom, which frees 3.75 eV. The atoms then move, by 3.6 amu^½ Å in mass-weighted distance, and give 1.41 eV to phonons, so the emission peaks at 2.34 eV. Of that relaxation, 0.28 eV is the correction for the cell's size, mostly for the ions' polarisation beyond it. The motion and its forces are only those within the cell. By the forces that set off that motion, the phonons' mean energy is 47 meV, and so the Huang–Rhys factor is 30. That makes the band 0.61 eV wide at half its height in the cold, and 0.71 eV at 300 K. The two states' parabolas cross 0.97 eV up, which is the classical barrier to capture without light. Any error in DD-RSH-CAM's gap passes into these energies.", "The levels on the other site are only for information, and are from r²SCAN's energies in the first supercell, counted from HSE06's valence-band top. On Zn1 it costs 0.32 eV more in mid-gap, and has (+1/0) at 0.55 eV.", "In our tests on oxides of Zn, Cd or main-group metals, DD-RSH-CAM's gap was usually wider than the measured one, in nine of them by 0.7 eV on average. So this gap may be too wide, and levels may lie nearer one edge or both than is given.", "The search can miss holes that are trapped on separate anions, and the hybrid was given a further start for them only where its notes say so, on one choice of atoms. So a state with several holes may lie lower than any here, by some tenths of an eV or more, which would move or add levels on the valence band's side.", "Only the nearest neighbours are listed, so longer bonds may be left out."]}, "run_times": ["HSE06 single point, with a search for lower states, in our DFT code (112 atoms): 18 s on one H100.", "HSE06 relaxation, with a search for lower states, in our DFT code (112 atoms): 21 s on one H200.", "HSE06 band edges of the host in our DFT code (28 atoms): 30 s on 16 vCPUs (AMD EPYC).", "HSE06 relaxation of the host's own cell in our DFT code (28 atoms): 87 s on 8 vCPUs (AMD EPYC).", "HSE06 band edges of the host in our DFT code (28 atoms): 61 s on 8 vCPUs (AMD EPYC).", "HSE06 relaxation, with a search for lower states, in our DFT code, 6 runs (112 atoms): 451 to 6,497 s each on 16 vCPUs (AMD EPYC, Intel Xeon).", "DD-RSH-CAM single point, with a search for lower states, in our DFT code, 2 runs (112 atoms): 419 to 444 s each on 16 vCPUs (AMD EPYC).", "DD-RSH-CAM relaxation, with a search for lower states, in our DFT code, 5 runs (112 atoms): 544 to 9,200 s each on 16 vCPUs (AMD EPYC, Intel Xeon).", "DD-RSH-CAM band edges of the host in our DFT code (28 atoms): 41 s on 16 vCPUs (AMD EPYC).", "DD-RSH-CAM relaxation of the host's own cell in our DFT code (28 atoms): 169 s on 8 vCPUs (Intel Xeon).", "DD-RSH-CAM band edges of the host in our DFT code (28 atoms): 123 s on 8 vCPUs (AMD EPYC).", "r²SCAN single point, with a search for lower states, in our DFT code, 3 runs (112 atoms): 44 to 69 s each on 16 vCPUs (AMD EPYC, Intel Xeon).", "r²SCAN single point of a reference in our DFT code, 2 runs (2 atoms): 3 to 6 s each on 8 vCPUs (AMD EPYC)."]}